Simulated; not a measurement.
{"title": "GeH₄(g) + H* → GeH₃* + H₂(g), at a surface N adatom on H-covered GaN(0001)-2×2 with N adatoms", "sort": "exchange with a surface group", "process": "epitaxy on GaN from the vapour, or its doping, pretreatment or contamination", "equation": "GeH₄(g) + H* → GeH₃* + H₂(g)", "surface": "H-covered GaN(0001)-2×2 with N adatoms: the face that ends in Ga, with one adatom over a hollow and one rest atom in each 2×2 unit. Each dangling bond bears H. The site is a surface N atom. In the equation, * marks a group on the surface.", "molecules": ["germane"], "series": [{"series": "exchange with a surface group, as the reaction changes (crystal: GaN; face: (0001)-2×2 with N adatoms; cover of the other sites: H; at a surface N adatom)", "what_changes": "the reaction", "here": "GeH₄(g) + H* → GeH₃* + H₂(g)"}, {"series": "exchange with a surface group, as the face changes (reaction: GeH₄(g) + H* → GeH₃* + H₂(g); crystal: GaN; cover of the other sites: H)", "what_changes": "the face", "here": "(0001)-2×2 with N adatoms, at a surface N adatom"}, {"series": "exchange with a surface group, as the crystal changes (reaction: GeH₄(g) + H* → GeH₃* + H₂(g); face: (0001)-2×2 with N adatoms; cover of the other sites: H; at a surface N adatom)", "what_changes": "the crystal", "here": "GaN"}], "method": {"slab": "The slab has 8 atomic layers, and was built at the bulk's r²SCAN+rVV10 lattice constants. Its lowest two layers are held, as is the underside's ending of H on three dangling bonds in four and BF₃ on the fourth. The top's reconstruction and cover were chosen, and weren't tested against others. For this record DFT relaxed all but the 45 held atoms of the slab's 126 (Ga₄₈B₃N₅₁H₁₅F₉), in a periodic cell of 11.01 by 11.01 Å at 120° (1.05 nm²) that is 27.5 Å high.", "dft": "Plane-wave PAW DFT in our DFT code, with a cutoff of 570 eV (around which the plane waves fade out), a 2×2 mesh of k-points shifted from Γ by 0.5 and 0.5 of a step, Gaussian smearing of 0.02 eV and a dipole correction. Each gas is one molecule in a box, at the same cutoff. Structures were converged on r²SCAN+rVV10's own forces, to 0.03 eV/Å unless a doubt says otherwise, by our optimiser, in which a learned potential only chooses the next point. Each energy is then a single point with a search for lower electronic states, magnetic ones included. The values in HSE06-D3(BJ), rev-vdW-DF2, RPBE and ωB97M-V are such single points on r²SCAN+rVV10's structures, and not those methods' own minima or saddles. RPBE has no dispersion term, so can put a state that dispersion binds, as it does a large adsorbed molecule, far too high.", "search": "Paths were searched with the potential PET-MAD (PET-MAD-S 1.6, learned from r²SCAN without spin), with D3(BJ) added. From 2 choices of reacting atoms it relaxed 102 poses with the bonds half made, tried to climb from 20 of them to saddles, and drove the bonds from 10 other starts, and found 9 paths, repeats included. The choices were of these sorts: the molecule's H atom bonds to the surface group's H atom, and the rest of the molecule stays on the surface; the molecule's Ge atom gives one of its own H atoms to the leaving group, and takes the surface's. 2 of the lowest paths were then tried in DFT. The record gives one that runs downhill from the gas if there is one, and otherwise the lowest, preferring those without side reactions. Each saddle has a negative curvature in DFT, and was followed down on both sides. A lower path, or another reaction altogether, may exist. Any barrier between the gas and the path's start wasn't searched for in DFT.", "zero_point_terms": "They are harmonic, from the vibrations of 10 atoms at and around the reacting bonds, with all the others held. Each is for r²SCAN+rVV10's own states, and needn't suit a method whose value is between others.", "warnings": "The optimiser's points go through the program's interface for dynamics, which can warn of a trajectory's energy whenever the search jumps to an unrelated structure. A real change of electronic state at a given structure shows against its single point, and is then listed as a doubt."}, "known_errors": ["This sort of step hasn't been checked against measurements. Where 17 of our saddles' energies from the gas were set against experiments, mostly for small molecules on silicon and metals, r²SCAN+rVV10 was off by 0.38 eV on average (70% of their mean size), and too low in 16. On the same structures the error was 0.30 eV (55%) in rev-vdW-DF2, 0.28 eV (51%) in RPBE.", "In 94 random steps of this kind, a second search with two to four times the tries found a path more than 0.1 eV lower, or one with no barrier, in 6, where barriers averaged 1.0 eV. Six slower ones hadn't ended, and neither search can find a mechanism that wasn't among its routes.", "On our structures, mostly of non-metals, VASP's single points repeated 133 of r²SCAN+rVV10's barriers to 0.008 eV on average (1% of their mean size), and 159 reaction energies to 0.012 eV (1%). A finer k-mesh moved such values by under 0.01 eV on average (under 1%), and by 0.17 eV at most.", "Energies are electronic ones, extrapolated to no smearing, with no zero-point, thermal or entropy terms and no spin–orbit coupling. They hold for this slab and coverage, and the slab's size wasn't varied for this case."], "reacting_bonds": {"site_and_mechanism": "the molecule's H atom bonds to the surface group's H atom, and the rest of the molecule stays on the surface", "bonds_to_form": ["H128–H125"], "bonds_to_break": ["Ge127–H128", "N119–H125"], "pairs_that_the_search_drew_together": ["Ge127–N119"]}, "outcome": "Two saddles were found on the path.", "values": [{"quantity": "barrier", "definition": "The energy of saddle 1 less that of the adsorbed complex. It's the path's largest rise from a minimum to a later saddle. The path itself starts 0.05 eV above the latter, and no barrier between those two was calculated.", "eV": {"r²SCAN+rVV10": 1.77, "HSE06-D3(BJ)": 1.76, "rev-vdW-DF2": 1.74, "RPBE": 1.72, "ωB97M-V": 1.95}, "agreement": "The slab's 4 methods with dispersion span 0.21 eV, or 12% of r²SCAN+rVV10's value.", "zero_point_term_to_add_eV": {"r²SCAN+rVV10": -0.02}}, {"quantity": "saddle's energy from the gas", "definition": "The energy of saddle 1 less that of the reactants apart. It's negative where the saddle lies below the gas's level.", "eV": {"r²SCAN+rVV10": 1.48, "HSE06-D3(BJ)": 1.37, "rev-vdW-DF2": 1.53, "RPBE": 1.97, "ωB97M-V": 1.6}, "agreement": "The slab's 4 methods with dispersion agree on the sign, and span 0.23 eV, or 16% of r²SCAN+rVV10's value. RPBE, without dispersion, has the same sign as r²SCAN+rVV10.", "zero_point_term_to_add_eV": {"r²SCAN+rVV10": 0.0}}, {"quantity": "reverse barrier", "definition": "The energy of saddle 1 less that of intermediate 1. It's the largest such rise on the way back from the path's end.", "eV": {"r²SCAN+rVV10": 2.57, "HSE06-D3(BJ)": 2.63, "rev-vdW-DF2": 2.43, "RPBE": 2.36, "ωB97M-V": 2.8}, "agreement": "The slab's 4 methods with dispersion span 0.37 eV, or 14% of r²SCAN+rVV10's value.", "zero_point_term_to_add_eV": {"r²SCAN+rVV10": -0.08}}, {"quantity": "largest rise", "definition": "Each method's own largest rise from one state to a later one, between the reactants and the products, among the states that it calculated. In r²SCAN+rVV10 it's from the adsorbed complex to saddle 1.", "eV": {"r²SCAN+rVV10": 1.77, "HSE06-D3(BJ)": 1.76, "rev-vdW-DF2": 1.74, "RPBE": 1.97, "ωB97M-V": 1.95}, "agreement": "The slab's 4 methods with dispersion span 0.21 eV, or 12% of r²SCAN+rVV10's value.", "zero_point_term_to_add_eV": {"r²SCAN+rVV10": -0.02}}, {"quantity": "adsorption energy", "definition": "The energy of the adsorbed complex less that of the reactants apart. It's negative where the gas binds, before it reacts. Only places near the reacting sites were searched.", "eV": {"r²SCAN+rVV10": -0.29, "HSE06-D3(BJ)": -0.39, "rev-vdW-DF2": -0.21, "RPBE": 0.25, "ωB97M-V": -0.36}, "agreement": "The slab's 4 methods with dispersion agree on the sign, and span 0.18 eV, or 62% of r²SCAN+rVV10's value. RPBE, without dispersion, has the opposite sign to r²SCAN+rVV10.", "zero_point_term_to_add_eV": {"r²SCAN+rVV10": 0.02}}, {"quantity": "reaction energy", "definition": "The energy of the products apart less that of the reactants apart. It's negative where the step releases energy. The surface after was relaxed from this path's end, and may not be in its lowest form.", "eV": {"r²SCAN+rVV10": 0.05, "HSE06-D3(BJ)": -0.01, "rev-vdW-DF2": 0.04, "RPBE": 0.29, "ωB97M-V": 0.06}, "agreement": "The slab's 4 methods with dispersion lie on both sides of zero, and span 0.07 eV. RPBE, without dispersion, has the same sign as r²SCAN+rVV10.", "zero_point_term_to_add_eV": {"r²SCAN+rVV10": -0.18}}, {"quantity": "reaction energy before anything leaves", "definition": "The energy of the path's end less that of the reactants apart.", "eV": {"r²SCAN+rVV10": -0.03, "HSE06-D3(BJ)": -0.12, "rev-vdW-DF2": -0.04, "RPBE": 0.33, "ωB97M-V": -0.04}, "agreement": "The slab's 4 methods with dispersion agree on the sign, and span 0.09 eV.", "zero_point_term_to_add_eV": {"r²SCAN+rVV10": -0.12}}, {"quantity": "desorption energy of what leaves", "definition": "The energy of the products apart less that of the path's end. It includes the surface's relaxation afterwards, and no barrier to it was searched for.", "eV": {"r²SCAN+rVV10": 0.08, "HSE06-D3(BJ)": 0.11, "rev-vdW-DF2": 0.07, "RPBE": -0.03, "ωB97M-V": 0.1}, "agreement": "The slab's 4 methods with dispersion agree on the sign, and span 0.04 eV.", "zero_point_term_to_add_eV": {"r²SCAN+rVV10": -0.06}}], "rate_constants": {"about": "log₁₀ of rates in s⁻¹ over one saddle at one site, by harmonic transition-state theory. Each takes its method's energies, and r²SCAN+rVV10's quantum vibrations of the atoms that the zero-point terms cover, with those under 50 cm⁻¹ raised to that. The spread is that of the methods with dispersion. It isn't the whole error, since tunnelling, other paths, anharmonic motion and the other atoms' entropy are left out. None is given where a barrier is too low for the theory, or from a molecule that the method binds by under 3kT. They haven't been checked against measurements, and aren't rates of growth or etching.", "tables": [{"of": "From the gas over saddle 1. It's for a free site and an ideal gas at 1 Torr, and holds while adsorbed molecules mostly desorb again. None is given where they would mostly fill the site.", "rates": [{"celsius": 700, "log10_per_second": {"r²SCAN+rVV10": -5.0, "HSE06-D3(BJ)": -4.4, "rev-vdW-DF2": -5.2, "RPBE": -7.5, "ωB97M-V": -5.6}, "spread_in_decades": 1.2}, {"celsius": 900, "log10_per_second": {"r²SCAN+rVV10": -3.6, "HSE06-D3(BJ)": -3.1, "rev-vdW-DF2": -3.8, "RPBE": -5.7, "ωB97M-V": -4.1}, "spread_in_decades": 1.0}, {"celsius": 1100, "log10_per_second": {"r²SCAN+rVV10": -2.5, "HSE06-D3(BJ)": -2.1, "rev-vdW-DF2": -2.7, "RPBE": -4.3, "ωB97M-V": -3.0}, "spread_in_decades": 0.9}]}, {"of": "From the adsorbed complex over saddle 1. The molecule can desorb instead, so this doesn't rank gases by how readily they react.", "rates": [{"celsius": 700, "log10_per_second": {"r²SCAN+rVV10": 2.2, "HSE06-D3(BJ)": 2.3, "rev-vdW-DF2": null, "RPBE": null, "ωB97M-V": 1.3}}, {"celsius": 900, "log10_per_second": {"r²SCAN+rVV10": null, "HSE06-D3(BJ)": 3.8, "rev-vdW-DF2": null, "RPBE": null, "ωB97M-V": 3.0}}, {"celsius": 1100, "log10_per_second": {"r²SCAN+rVV10": null, "HSE06-D3(BJ)": 4.9, "rev-vdW-DF2": null, "RPBE": null, "ωB97M-V": null}}]}, {"of": "Backwards from intermediate 1 over saddle 1. The molecule can desorb instead, so this doesn't rank gases by how readily they react.", "rates": [{"celsius": 700, "log10_per_second": {"r²SCAN+rVV10": 0.2, "HSE06-D3(BJ)": -0.1, "rev-vdW-DF2": 0.9, "RPBE": 1.2, "ωB97M-V": -1.0}, "spread_in_decades": 1.9}, {"celsius": 900, "log10_per_second": {"r²SCAN+rVV10": 2.4, "HSE06-D3(BJ)": 2.2, "rev-vdW-DF2": 3.0, "RPBE": 3.3, "ωB97M-V": 1.4}, "spread_in_decades": 1.6}, {"celsius": 1100, "log10_per_second": {"r²SCAN+rVV10": 4.0, "HSE06-D3(BJ)": 3.8, "rev-vdW-DF2": 4.5, "RPBE": 4.8, "ωB97M-V": 3.2}, "spread_in_decades": 1.3}]}]}, "states": {"about": "All of these are r²SCAN+rVV10's, unless a key names another method. An atom's number is its place in the cell, and a bonded neighbour is any atom within about 1.3 times the sum of the covalent radii, which at a saddle can be a mere contact. Energies count from the surface before the step, with any arriving gas far away. An imaginary wavenumber is from DFT's curvature along a direction that the optimiser's model gave, so its size is a lower limit. Stiff vibrations are the harmonic ones above 1300 cm⁻¹, of the atoms around the reacting bonds alone. A slab's gap and edges are those of the whole thin slab at its k-points, surface states and underside included, so they aren't the material's own. Those points omit Γ, so they can overstate even the slab's gap, and serve only to compare states. Where a molecule has no bound empty level, its LUMO is a state of its box. The dipole is the whole cell's, and is positive where its positive end is on top.", "in_order": [{"state": "the surface before the step", "is": "a minimum", "lengths_Å": {"N119–H125": 1.02}, "stiff_vibrations_per_cm": [3512], "bonded_neighbours_Å": {"N119": "H125 1.02, Ga10 2.06, Ga7 2.06, Ga6 2.06", "H125": "N119 1.02"}, "bader_charges_e": {"N119": -1.41, "H125": 0.37}, "gap_eV": {"r²SCAN+rVV10": 2.74, "HSE06-D3(BJ)": 3.58}, "band_edges_from_the_vacuum_eV": {"r²SCAN+rVV10": {"highest_filled": -5.55, "lowest_empty": -2.81}, "HSE06-D3(BJ)": {"highest_filled": -6.02, "lowest_empty": -2.44}}, "dipole_e_Å": 1.57}, {"state": "the arriving gas", "is": "a molecule of GeH₄", "lengths_Å": {"Ge127–H128": 1.52}, "stiff_vibrations_per_cm": [2165, 2175, 2175, 2176], "bonded_neighbours_Å": {"Ge127": "H128 1.52, H130 1.52, H131 1.52, H129 1.52", "H128": "Ge127 1.52"}, "bader_charges_e": {"Ge127": 1.32, "H128": -0.33}, "homo_lumo_gap_eV": {"r²SCAN+rVV10": 8.5, "HSE06-D3(BJ)": 8.66}}, {"state": "the adsorbed complex", "is": "a minimum off the path, the lowest that was found with the gas whole, which may lie at another site", "energy_eV": -0.29, "lengths_Å": {"Ge127–H128": 1.52, "Ge127–Ga4": 3.78, "Ge127–Ga1": 3.8}, "stiff_vibrations_per_cm": [2133, 2147, 2148, 2162, 3510], "bonded_neighbours_Å": {"Ga1": "N23 1.94, N13 1.94, N16 2.03, N120 2.06", "Ga4": "N14 1.94, N18 1.94, N16 2.03, N118 2.07", "Ge127": "H129 1.52, H128 1.52, H131 1.52, H130 1.52", "H128": "Ge127 1.52"}, "bader_charges_e": {"Ga1": 1.62, "Ga4": 1.62, "Ge127": 1.29, "H128": -0.33, "sum over the atoms from the gas": -0.01}, "gap_eV": {"r²SCAN+rVV10": 2.76, "HSE06-D3(BJ)": 3.61}, "dipole_e_Å": 1.62}, {"state": "the path's start", "is": "a minimum", "energy_eV": -0.25, "lengths_Å": {"H128–H125": 3.35, "Ge127–H128": 1.53, "N119–H125": 1.02, "Ge127–N119": 4.09}}, {"state": "saddle 1", "is": "a saddle", "energy_eV": 1.48, "lengths_Å": {"H128–H125": 1.63, "Ge127–H128": 1.79, "N119–H125": 1.01, "Ge127–N119": 2.37}, "angles_deg": {"Ge127–H128–H125": 77, "N119–H125–H128": 145}, "imaginary_wavenumber_per_cm": 296, "stiff_vibrations_per_cm": [1309, 1998, 2131, 2172, 3565], "bonded_neighbours_Å": {"N119": "H125 1.01, Ga10 2.03, Ga6 2.04, Ge127 2.37", "H125": "N119 1.01", "Ge127": "H129 1.52, H130 1.52, H131 1.55, H128 1.79, N119 2.37", "H128": "Ge127 1.79, Ga7 1.82"}, "bader_charges_e": {"N119": -1.33, "H125": 0.27, "Ge127": 1.45, "H128": -0.44}, "gap_eV": {"r²SCAN+rVV10": 2.47, "HSE06-D3(BJ)": 3.28}, "dipole_e_Å": 1.39, "other_bonds_since_the_reactants": "Ga7–H128 formed, and Ga7–N119 parted"}, {"state": "intermediate 1", "is": "a minimum", "energy_eV": -1.08, "lengths_Å": {"H128–H125": 1.78, "Ge127–H128": 3.98, "N119–H125": 1.02, "Ge127–N119": 1.88}, "stiff_vibrations_per_cm": [1845, 2116, 2140, 2147, 3328], "bonded_neighbours_Å": {"N119": "H125 1.02, Ge127 1.88, Ga6 2.10, Ga10 2.11", "H125": "N119 1.02", "Ge127": "H130 1.52, H129 1.52, H131 1.53, N119 1.88", "H128": "Ga7 1.58"}, "bader_charges_e": {"N119": -1.46, "H125": 0.39, "Ge127": 1.55, "H128": -0.43}, "gap_eV": {"r²SCAN+rVV10": 2.84, "HSE06-D3(BJ)": 3.69}, "dipole_e_Å": 1.52, "other_bonds_since_the_reactants": "Ga7–H128 formed, and Ga7–N119 parted"}, {"state": "saddle 2", "is": "a saddle", "energy_eV": 0.43, "lengths_Å": {"H128–H125": 0.8, "Ge127–H128": 3.49, "N119–H125": 1.96, "Ge127–N119": 1.83}, "angles_deg": {"Ge127–H128–H125": 25, "N119–H125–H128": 171}, "imaginary_wavenumber_per_cm": 299, "stiff_vibrations_per_cm": [2059, 2088, 2089, 3489], "bonded_neighbours_Å": {"N119": "Ge127 1.83, Ga10 1.98, Ga6 1.98", "H125": "H128 0.80", "Ge127": "H129 1.53, H130 1.53, H131 1.54, N119 1.83", "H128": "H125 0.80"}, "bader_charges_e": {"N119": -1.58, "H125": 0.12, "Ge127": 1.56, "H128": -0.14}, "gap_eV": {"r²SCAN+rVV10": 2.33, "HSE06-D3(BJ)": 3.22}, "dipole_e_Å": 1.3, "other_bonds_since_the_reactants": "Ga7–N119 parted"}, {"state": "the path's end", "is": "a minimum", "energy_eV": -0.03, "lengths_Å": {"H128–H125": 0.75, "Ge127–H128": 5.0, "N119–H125": 4.6, "Ge127–N119": 1.85}, "stiff_vibrations_per_cm": [2103, 2104, 2105, 4372], "bonded_neighbours_Å": {"N119": "Ge127 1.85, Ga10 2.07, Ga6 2.08, Ga7 2.08", "H125": "H128 0.75", "Ge127": "H129 1.53, H130 1.53, H131 1.53, N119 1.85", "H128": "H125 0.75"}, "bader_charges_e": {"N119": -1.57, "H125": -0.01, "Ge127": 1.56, "H128": 0.0}, "gap_eV": {"r²SCAN+rVV10": 2.76, "HSE06-D3(BJ)": 3.61}, "dipole_e_Å": 1.43}, {"state": "the surface after the step", "is": "a minimum", "lengths_Å": {"Ge127–N119": 1.85}, "stiff_vibrations_per_cm": [2104, 2105, 2106], "bonded_neighbours_Å": {"N119": "Ge127 1.85, Ga10 2.07, Ga7 2.08, Ga6 2.08", "Ge127": "H130 1.53, H129 1.53, H131 1.53, N119 1.85"}, "bader_charges_e": {"N119": -1.57, "Ge127": 1.55}, "gap_eV": {"r²SCAN+rVV10": 2.74, "HSE06-D3(BJ)": 3.59}, "band_edges_from_the_vacuum_eV": {"r²SCAN+rVV10": {"highest_filled": -5.82, "lowest_empty": -3.08}, "HSE06-D3(BJ)": {"highest_filled": -6.3, "lowest_empty": -2.71}}, "dipole_e_Å": 1.41}, {"state": "the leaving gas", "is": "a molecule of H₂", "lengths_Å": {"H128–H125": 0.74}, "stiff_vibrations_per_cm": [4431], "bonded_neighbours_Å": {"H125": "H128 0.74", "H128": "H125 0.74"}, "bader_charges_e": {"H125": 0.0, "H128": 0.0}, "homo_lumo_gap_eV": {"r²SCAN+rVV10": 10.91, "HSE06-D3(BJ)": 11.49}}]}, "structures": {"about": "Positions in Å of the reacting groups and the atoms that hold them, with the vacuum along +z. The slab is periodic in its plane, so two bonded atoms may be printed a cell apart. The minima and saddles are r²SCAN+rVV10's.", "the path's start": "Ga6 3.59 3.32 16.45; Ga7 1.08 4.77 16.45; Ga10 3.59 6.21 16.45; N119 2.75 4.77 17.66; H125 2.75 4.77 18.68; Ge127 -0.30 5.76 20.20; H128 -0.55 5.31 18.77; H129 -0.82 4.69 21.14; H130 1.20 5.95 20.42; H131 -1.03 7.07 20.44", "saddle 1": "Ga6 3.71 3.34 16.50; Ga7 0.84 4.78 16.34; Ga10 3.68 6.17 16.50; N119 3.38 4.76 17.93; H125 2.41 4.63 17.68; Ge127 1.82 5.09 19.67; H128 0.88 4.89 18.16; H129 2.29 3.78 20.28; H130 2.60 6.36 19.96; H131 0.41 5.35 20.27", "saddle 2": "Ga6 3.66 3.37 16.52; Ga7 0.91 4.77 16.27; Ga10 3.66 6.16 16.52; N119 3.27 4.77 17.86; H125 1.35 4.78 18.26; Ge127 3.80 4.77 19.61; H128 0.56 4.78 18.31; H129 4.62 3.52 19.95; H130 4.63 6.01 19.95; H131 2.56 4.77 20.53", "the path's end": "Ga6 3.58 3.33 16.44; Ga7 1.09 4.77 16.43; Ga10 3.58 6.21 16.44; N119 2.75 4.77 17.68; H125 -1.51 4.77 19.40; Ge127 2.75 4.77 19.53; H128 -2.24 4.78 19.28; H129 3.46 3.52 20.06; H130 3.48 6.01 20.06; H131 1.31 4.78 20.06"}, "run_times": ["relaxations with the learned potential PET-MAD and D3(BJ) (126 atoms): 47 s on 8 vCPUs (AMD EPYC).", "search for the step's paths with the learned potential PET-MAD and D3(BJ) (131 atoms): 5,347 s on 16 vCPUs (AMD EPYC).", "r²SCAN+rVV10 relaxation in our DFT code, with the learned potential PET-MAD choosing the steps, 5 runs (126 to 131 atoms): 64 to 161 s each on 16 vCPUs (AMD EPYC).", "r²SCAN+rVV10 single point in our DFT code, with a search for lower electronic states, 10 runs (126 to 131 atoms): 110 to 189 s each on 16 vCPUs (AMD EPYC).", "r²SCAN+rVV10 relaxation of a molecule in our DFT code, with the learned potential PET-MAD choosing the steps, 2 runs (2 to 5 atoms): 8 to 16 s each on 8 vCPUs (AMD EPYC).", "r²SCAN+rVV10 single point of a molecule in our DFT code, with a search for lower electronic states, 2 runs (2 to 5 atoms): 28 s each on 8 vCPUs (AMD EPYC).", "r²SCAN+rVV10 search for saddles and their ends in our DFT code, with the learned potential PET-MAD choosing the steps (131 atoms): 1,355 s on 16 vCPUs (AMD EPYC).", "rev-vdW-DF2 single point of a molecule in our DFT code, with a search for lower electronic states, 2 runs (2 to 5 atoms): 11 to 17 s each on 8 vCPUs (AMD EPYC).", "RPBE single point of a molecule in our DFT code, with a search for lower electronic states, 2 runs (2 to 5 atoms): 6 to 10 s each on 8 vCPUs (AMD EPYC).", "HSE06-D3(BJ) single point of a molecule in our DFT code, with a search for lower electronic states, 2 runs (2 to 5 atoms): 11 to 20 s each on 8 vCPUs (AMD EPYC).", "ωB97M-V single point of a molecule in our DFT code, with a search for lower electronic states, 2 runs (2 to 5 atoms): 29 to 43 s each on 8 vCPUs (AMD EPYC).", "rev-vdW-DF2 single point in our DFT code, with a search for lower electronic states (126 atoms): 88 s on 16 vCPUs (AMD EPYC).", "RPBE single point in our DFT code, with a search for lower electronic states (126 atoms): 124 s on 16 vCPUs (AMD EPYC).", "HSE06-D3(BJ) single point in our DFT code, with a search for lower electronic states (126 atoms): 30 s on one H200.", "ωB97M-V single point in our DFT code, with a search for lower electronic states (126 atoms): 78 s on one H200.", "rev-vdW-DF2 single points on 6 structures in our DFT code, with a search for lower electronic states (131 atoms): 807 s on 16 vCPUs (AMD EPYC).", "RPBE single points on 6 structures in our DFT code, with a search for lower electronic states (131 atoms): 739 s on 16 vCPUs (AMD EPYC).", "HSE06-D3(BJ) single points on 6 structures in our DFT code, with a search for lower electronic states (131 atoms): 151 s on one H200.", "ωB97M-V single points on 6 structures in our DFT code, with a search for lower electronic states (131 atoms): 362 s on one H200.", "r²SCAN+rVV10 force constants by finite differences in our DFT code, 7 runs (126 to 131 atoms): 408 to 1,176 s each on 16 vCPUs (AMD EPYC).", "r²SCAN+rVV10 force constants by finite differences in our DFT code, 2 runs (2 to 5 atoms): 24 to 72 s each on 8 vCPUs (AMD EPYC)."]}